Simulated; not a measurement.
{"formula": "AuOF", "space_group": "R-3", "property": "point defect", "of": {"defect": "S on F's site"}, "method": {"name": "HSE06 supercell at one k-point, with the atoms held where r²SCAN left them after a search in PBEsol, and corrected for its size", "program": "VASP 6.6.1, with our DFT code for the band gap and the permittivities, and pydefect 0.10.1 for the correction"}, "notes": ["Charges from +3 to −1 were calculated, in a supercell of 72 atoms whose images lie 11.3 Å apart. There, at one mean-value k-point, away from Γ, VASP relaxed 18 defect structures with PBEsol, and then, with r²SCAN, the best at each charge that the defect held. A relaxation stops, often at its first step in the second functional, once it is predicted to gain under 4 meV more in the first or 8 meV in the second, and that gain is counted. One that runs out of steps may have up to 50 meV left. The size correction (after Kumagai and Oba) uses a static permittivity of 4.9 to 5.1 by axis.", "Each charge's spin was chosen at a k-point that splits degenerate levels, and in PBEsol unless another came close there, so a higher one may be the true one. Only the nearest neighbours are listed, so longer bonds may be left out.", "The remaining notes are on the crystal's structure and ground state.", "In our tests on compounds of Rh, Ir, Pd, Pt or Au with oxygen or a halogen, the gap in r²SCAN was typically 30 to 50% narrower than HSE06's, which may itself be too wide."], "caution": "Some of these results are doubtful; see the notes after them.", "structure": {"cell": {"a": 13.35, "c": 6.239}, "sites": [["Au", "18f", 0.0537, 0.4658, 0.1795], ["O", "18f", 0.0054, 0.5837, 0.1201], ["F", "18f", 0.0725, 0.2136, 0.7899]], "relaxed_in": "r²SCAN", "starting_structure": "a guess, made by putting other elements into another crystal's structure, and relaxing or resizing it with learned potentials"}, "values": {"host_band_gap_eV": 3.23, "stable_charges": [1, 0], "transition_levels": [{"charges": "+1/0", "above_valence_band_eV": 1.18, "below_conduction_band_eV": 2.04}]}, "ground_state": {"method": "r²SCAN", "program": "our DFT code", "energy_above_hull_meV_per_atom": 0, "magnetic_order": "none"}, "notes_on_the_results": {"notes": ["VASP then ran HSE06 on three of the defect's structures and on the perfect cell, with the atoms held. Those are the states that were stable in r²SCAN or might become so, and the hybrid hasn't tested any other charge. The valence-band top is the perfect cell's highest level, moved by r²SCAN's step from its k-point to the true top, and the gap of 3.2 eV is HSE06's by our DFT code. These values leave out spin–orbit coupling, which narrows the ground state's gap by 0.03 eV.", "As the Fermi level rises through the gap, the defect's charge goes from +1 to 0. (+1/0) lies 1.18 eV above the valence-band top and 2.04 eV below the conduction-band bottom. No negative state was found to be stable in the gap (though the crossing (0/−1) lies only 0.22 eV inside the conduction band).", "Counting from the valence-band top, the study from r²SCAN's energies, in the same gap, has (+1/0) at 1.34 eV; (0/−1) at 3.07 eV.", "At a charge of 0, with one unpaired electron and 86% of the atoms' spin on one S, it has 1 Au at 2.25 Å, where F had 1 Au at 1.92 Å, and lies 0.5 Å off the site. At a charge of +1, with two unpaired electrons and 77% of the atoms' spin on one S, it has 1 Au at 2.24 Å, where F had 1 Au at 1.92 Å, and lies 0.4 Å off the site.", "Not every starting structure settled in the search for a distortion that traps a hole at a charge of −1, so a lower state at a charge of 0 may have been missed.", "HSE06 often makes so wide a gap too narrow, by a few tenths of an eV or, in the widest, by over 2 eV, so levels may lie further from one edge or both than is given, and one just inside the true gap may be missed."], "on_the_method": {"known_error": "Only two deep acceptors' levels were checked, which were 0.06 and 0.13 eV deeper than measured."}}, "run_times": {"this_property": ["Our DFT code, r²SCAN single point (18 atoms, 32 k-points): 9 s on 4 vCPUs (AMD EPYC).", "Our DFT code, HSE06 single point with band energies (18 atoms, 32 k-points, bands at 2 k-points): 71 s on 16 vCPUs (AMD EPYC).", "Our DFT code, r²SCAN single point with band energies (18 atoms, 80 k-points, bands at 4 k-points): 12 s on 4 vCPUs (AMD EPYC).", "Our DFT code, r²SCAN DFPT Γ-point phonons, permittivity and Born charges with their ground state (18 atoms, 54 k-points, further k-points of its own for the field's response): 44 s on 16 vCPUs (AMD EPYC).", "pydefect, finite-size charge corrections, 28 runs: 2 to 4 s each on 4 vCPUs, summing to 65 s.", "Its runs, timed or not, include those on the perfect crystal, and the semilocal search for the defect's structures."]}}